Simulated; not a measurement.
{"formula": "LiVF4", "space_group": "P2_1/c", "property": "band gap", "method": {"name": "HSE06, without phonons or spin–orbit coupling", "program": "dft", "known_error": "In our tests on 44 magnetic insulators of 3d metals, HSE06 missed the measured gap, mostly an edge of absorption, by 0.7 eV on average, and was usually too wide."}, "notes": ["Excitations within a partly filled d shell can absorb light far below this gap.", "The remaining notes are on the crystal's structure and ground state.", "r²SCAN+U can choose the wrong magnetic order, or give one to a crystal that really has none."], "caution": "The crystal's structure or ground state is in some doubt; see the notes after the results.", "structure": {"cell": {"a": 5.476, "b": 4.656, "c": 5.581, "beta": 113.73}, "sites": [["Li", "2a", 0, 0, 0], ["V", "2d", 0.5, 0, 0.5], ["F", "4e", 0.1666, 0.1868, 0.3619], ["F", "4e", 0.3574, 0.7041, 0.6526]], "relaxed_in": "r²SCAN+U (U = 1 eV on V)", "starting_structure": "a calculated one from the Materials Project"}, "values": {"band_gap_eV": 3.58, "gap_type": "direct", "valence_top_at": "Γ", "conduction_bottom_at": "Γ", "least_direct_gap_eV": 3.58, "sizes_of_the_largest_moments_within_atomic_spheres_μB": {"V": 1.52}}, "ground_state": {"method": "r²SCAN+U", "program": "dft", "energy_above_hull_meV_per_atom": 0, "band_gap_eV": 1.8, "magnetic_order": "ferromagnetic", "kind_of_order_is_decided_in_this_method": false}, "notes_on_the_results": {"notes": ["Both edges belong to the majority spin.", "The remaining notes are on the crystal's structure and ground state.", "The magnetic order is undecided, since the lowest states are too close to rank with confidence."]}, "run_times": {"this_property": ["HSE06 single point with band energies (12 atoms, 75 k-points, bands at 8 k-points, spin-polarised): 37 s on 16 vCPUs (Intel Xeon 6975P-C)."]}}